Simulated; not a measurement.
{"formula": "HfPtGe", "space_group": "F-43m", "property": "relaxed structure and formation energy", "method": {"name": "r²SCAN", "program": "dft", "known_error": "On alloys and other crystals with few anions or none in our tests, it missed measured formation enthalpies by 0.05 eV per atom and volumes by 1.5% on average. Its competing phases and elements may have used one too. Put on one zero, their energies agreed within 0.13 meV per atom in nine of ten, but about one magnetic run in fifty ended in another state."}, "notes": ["A learned potential took the relaxation's first steps, and DFT finished it. No distortion of lower symmetry was looked for, except any that an order of spins or orbitals brings, so the crystal may be unstable against one.", "The values with spin–orbit coupling rest on a further run, with no atom moved. All the others leave it out.", "The hull is built from a list of measured and predicted phases of these elements, in the same method. Most of those were relaxed by a learned potential and then loosely by DFT, which in a few left the potential's cell as it was.", "In our tests the cohesive energies of 22 transition metals missed by 0.4 eV per atom on average, and a compound carries its elements' errors in proportion.", "The formation energy is relative to hcp Hf, fcc Pt and diamond Ge.", "In an intermetallic compound, boride, carbide or silicide of a transition metal, the gap in r²SCAN can be too wide as well as too narrow.", "With spin–orbit coupling a gap in r²SCAN is usually too narrow, so it needn't be nearer the real one than the gap without."], "values": {"formation_energy_eV_per_atom": -1.07, "energy_above_hull_meV_per_atom": 0, "cohesive_energy_eV_per_atom": 6.38, "band_gap_eV": 1.29, "gap_is_direct": false, "least_direct_gap_eV": 1.56, "density_g_per_cm3": 12.82, "volume_Å3_per_atom": 19.26, "magnetic_order": "none", "formation_energy_with_spin_orbit_eV_per_atom": -1.072, "band_gap_with_spin_orbit_eV": 1.16, "least_direct_gap_with_spin_orbit_eV": 1.41, "dimensions_of_bonding": 3, "is_polar": false, "nearest_neighbours_Å": {"Hf–Pt": 2.66, "Pt–Ge": 2.66}, "neighbours": {"Hf": "4 Pt at 2.66 Å and 6 Ge at 3.07 Å", "Pt": "4 Hf at 2.66 Å and 4 Ge at 2.66 Å", "Ge": "4 Pt at 2.66 Å and 6 Hf at 3.07 Å"}, "lowest_mixture_of_other_formulas": [{"formula": "HfGe2", "space_group": "Cmcm", "share_of_atoms": 0.5, "formation_energy_eV_per_atom": -0.479, "structure_is_from": "the Materials Project"}, {"formula": "Hf7Pt10", "space_group": "Cmce", "share_of_atoms": 0.258, "formation_energy_eV_per_atom": -1.201, "structure_is_by_analogy": true}, {"formula": "HfPt3", "space_group": "P6_3/mmc", "share_of_atoms": 0.242, "formation_energy_eV_per_atom": -1.15, "structure_is_from": "the Materials Project"}], "energy_above_that_mixture_meV_per_atom": -242}, "structure": {"cell": {"a": 6.137}, "sites": [["Hf", "4a", 0, 0, 0], ["Pt", "4c", 0.25, 0.25, 0.25], ["Ge", "4b", 0.5, 0.5, 0.5]], "relaxed_in": "r²SCAN", "before_relaxation": {"source": "a calculated one from the Alexandria database", "space_group": "F-43m", "cell": {"a": 6.172}, "sites": [["Hf", "4a", 0, 0, 0], ["Pt", "4c", 0.25, 0.25, 0.25], ["Ge", "4b", 0.5, 0.5, 0.5]]}}, "notes_on_the_results": {"notes": ["Learned potentials relaxed some other structures of this formula and put them higher, and DFT didn't calculate them. The nearest are in space groups Pnma and P2_1/m, and are estimated to lie about 105 and 110 meV per atom higher.", "The relaxed crystal is itself among the listed phases, one built by analogy with a form of TiPtGe.", "No moments survive from a start with parallel spins.", "The band gap is indirect, from Γ to X. The least direct gap lies at Γ."]}, "run_times": {"relaxation_and_ground_state": ["The learned potential PET-MAD, first guess at the structure, which DFT may not use (3 atoms): 10 s on 4 vCPUs (AMD EPYC).", "r²SCAN single point, 3 runs (3 atoms): from 6 s (6×6×6 k-mesh, spin-polarised) to 6 s (5×5×5 k-mesh) on 4 vCPUs (AMD EPYC), summing to 18 s.", "r²SCAN relaxation (3 atoms, 6×6×6 k-mesh, 4 steps): 7 s on 4 vCPUs (AMD EPYC).", "r²SCAN single point with band energies, 2 runs (3 atoms, 6×6×6 k-mesh): 6 s (bands at 46 k-points) and 6 s (bands at 6 k-points) on 4 vCPUs (AMD EPYC).", "r²SCAN+SOC single point with band energies, 2 runs (3 atoms, 5×5×5 k-mesh): 6 s (with a search for the band edges over many further k-points) and 10 s (bands at 8 k-points) on 4 vCPUs (AMD EPYC).", "Together these used 4.2 vCPU-minutes."]}}